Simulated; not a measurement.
{"formula": "Ca2CuAu", "space_group": "P2_1/m", "property": "orbital make-up of the electronic states", "method": {"name": "r²SCAN, with Löwdin's projections of the states", "program": "our DFT code", "known_error": "In our tests on 61 crystals, our DFT code and VASP agreed within 0.05 eV on a centre and 1 point on a share nine times in ten, but another choice of orbitals often changes a share by 10 to 60% of itself, and typically moves a centre by 0.1 eV, or by 0.3 for an early metal's d and 0.7 for a metal's p."}, "notes": ["Our DFT code projects the states on free atoms' orbitals, made orthogonal by Löwdin's method, and our own script averages over energy, so counts and shares are approximate.", "A shell's centre is the mean energy of the middle 80% of its filled states, over all its element's atoms, and its marks are the means around their 10% and 90% points. Its count includes its share of the bonds, so a formally empty shell has one too.", "Energies are from the Fermi level, and states are counted down to −12 eV. A shell may have gaps between its marks, so its centre is a mean and needn't be a level. Weight in a distant band can pull a mark far out, and the centre too.", "Densities of states are of both spins, and are converged to about 5%, except beside narrow peaks and in dips. Those at the Fermi level are averaged over about 0.1 eV, so beside a steep edge they take in its tail.", "The empty d shell of Ca is projected on for the shares, and not for the counts.", "The d shell of Ca is wide enough to take in part of the neighbours' states, so its weight at the Fermi level can be too high.", "These states are calculated without spin–orbit coupling, which would split Au 5d."], "caution": "Some of these results are doubtful; see the notes after them.", "values": {"filled_shells": {"Cu 3d": {"electrons_per_atom": 9.9, "centre_eV": -2.86, "lower_mark_eV": -3.6, "upper_mark_eV": -2.5}, "Au 5d": {"electrons_per_atom": 9.8, "centre_eV": -5.08, "lower_mark_eV": -5.4, "upper_mark_eV": -4.2}}, "states_at_the_fermi_level_per_eV_per_atom": 0.55, "mean_states_per_eV_per_atom_in_ranges_from_the_fermi_level": {"−1.5 to 0 eV": 0.32, "−0.3 to 0 eV": 0.45, "0 to 0.3 eV": 0.57, "0 to 1.5 eV": 0.73}, "shares_at_the_fermi_level_percent": {"Ca 3d": 47, "Cu 3d": 3, "Au 5d": 2, "the rest": 48}, "states_at_the_fermi_level_per_eV_per_atom_of_its_element": {"Ca 3d": 0.52, "Cu 3d": 0.058, "Au 5d": 0.05}}, "structure": {"cell": {"a": 5.806, "b": 4.366, "c": 8.235, "beta": 110.28}, "sites": [["Ca", "2e", 0.2123, 0.25, 0.4282], ["Ca", "2e", 0.7144, 0.25, 0.9296], ["Cu", "2e", 0.65, 0.25, 0.2841], ["Au", "2e", 0.1487, 0.25, 0.7832]], "relaxed_in": "r²SCAN", "starting_structure": "a calculated one from the Alexandria database"}, "ground_state": {"method": "r²SCAN", "program": "our DFT code", "energy_above_hull_meV_per_atom": 20, "magnetic_order": "none"}, "notes_on_the_results": {"notes": ["Within 1.5 eV of the Fermi level the density of states, per eV and atom and averaged over about 0.1 eV, is highest (0.86) at the upper end of that range. Within 1.5 eV of the Fermi level it is lowest (0.17) at −1.40 eV.", "The rest of the states lies in shells that aren't named, such as most elements' outer s, or in no orbital, as between the atoms. At the Fermi level it is so large that the named shells are a poor description. Most metals' empty p shells aren't projected on, so their neighbours' counts and shares take in part of that weight."]}, "run_times": {"this_property": ["Our DFT code, r²SCAN single point with density of states, 2 runs (8 atoms, 280 k-points, 1,620-point k-mesh for the density of states): 30 to 35 s each on 16 vCPUs (AMD EPYC).", "Of these, the runs added for the analysis of the shells (methods run: r²SCAN) used 9.3 vCPU-minutes.", "Of these, the runs added for the analysis of the Fermi level (methods run: r²SCAN) used 8.0 vCPU-minutes.", "A calculation may also rest on runs that weren't added for it."]}}